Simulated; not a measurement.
{"formula": "Cu2ZnSbS4", "space_group": "I-42m", "property": "plasma frequency and Fermi velocity", "method": {"name": "r²SCAN", "program": "The DFT code and BoltzTraP2 26.3.1", "known_error": "In our tests on 28 metals, its plasma frequencies missed the measured ones by 13% in the median and were mostly too high, most of all in the magnets Fe and FeSn, at 1.7 and 2.6 times the measured."}, "notes": ["BoltzTraP2 interpolated the bands from 153 irreducible k-points. The sums over the Fermi surface are at 300 K, without spin–orbit coupling. The plasma frequency is Drude's, unscreened. All electrons are taken to have one mean free path λ, which isn't calculated. Correlations that make electrons heavier are left out."], "structure": {"cell": {"a": 5.49, "c": 10.847}, "sites": [["Cu", "4d", 0, 0.5, 0.25], ["Zn", "2a", 0, 0, 0], ["Sb", "2b", 0, 0, 0.5], ["S", "8i", 0.2323, 0.2323, 0.1373]], "relaxed_in": "r²SCAN", "starting_structure": "a calculated one from the Open Quantum Materials Database"}, "values": {"plasma_frequency_eV": 1.96, "rms_fermi_velocity_1e5_m_per_s": 2.69, "resistivity_times_mean_free_path_1e-16_ohm_m2": 36.5, "lowest_plasma_frequency_eV": 1.21, "highest_plasma_frequency_eV": 2.24, "resistivity_times_mean_free_path_along_best_axis_1e-16_ohm_m2": 29.5, "resistivity_times_mean_free_path_along_worst_axis_1e-16_ohm_m2": 69.7}, "ground_state": {"method": "r²SCAN", "program": "dft", "energy_above_hull_meV_per_atom": 101, "magnetic_order": "none"}, "notes_on_the_results": {"notes": ["The plasma frequency is 2.24 eV in the ab plane and 1.21 along c, with a root mean square of 1.96. On their own k-mesh, these sums have 0.42 states per eV and atom at the Fermi level.", "The resistivity times λ is 29.5 × 10⁻¹⁶ Ω m² in the ab plane and 69.7 along c, with a harmonic mean of 36.5."]}, "run_times": {"this_property": ["r²SCAN single point with band energies, 2 runs (8 atoms, 245 k-points): 18 s (bands at 50 k-points) and 27 s (bands at 153 k-points) on 4 vCPUs (AMD EPYC).", "r²SCAN single point with band energies (8 atoms, 245 k-points, bands at 320 k-points): 18 s on 16 vCPUs (AMD EPYC).", "BoltzTraP2, band interpolation and Boltzmann transport, 2 runs (8 atoms, 3 bands): 2 s (153 irreducible k-points) and 3 s (50 irreducible k-points) on 4 vCPUs (AMD EPYC).", "Together these used 8.1 vCPU-minutes."]}}